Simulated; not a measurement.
{"film": "amorphous Ga₂O₃", "defect": "none", "method": "Plane-wave PAW DFT in VASP 6.6.1, with the potentials In_d, Ga_d_GW, Zn, O and H, at 450 eV, in a periodic amorphous cell of about 72 metal atoms, made self-consistent at the one k-point (¼, ¼, ¼). Each run begins with a rough one in PBEsol, which in a charged cell gives a BRMIX warning, as it starts from neutral atoms. Every run is a single point at a structure that r²SCAN relaxed in our DFT code, in a cell that a learned potential had quenched. r²SCAN and LAK are meta-GGAs, and HSE06 is a screened hybrid. A shift is a core electron's binding energy, as XPS sees it, less its element's mean in the perfect cell. An initial-state shift has no hole, and is that of the depth of r²SCAN's 1s level, for the metals too. A shift with the hole comes from the cost in total energy of taking an electron from one atom's O 1s, In 3d, Ga 2p or Zn 2p shell and out of the cell, while the valence electrons relax, without spin, and the atoms and the other core electrons are held. That cost less the 1s level's depth is set against its mean over eight O, or two atoms of that metal, drawn at random from the perfect cell, and the difference is added to the initial-state shift. So a cell's drawn atoms of one element have the same mean shift in every method, and the methods' agreement on the metals is partly by construction. The crystals were relaxed in r²SCAN in VASP, and then run likewise. In, Ga and Zn count as bonded to O within 2.65, 2.35 and 2.5 Å, and to H within 2.45, 2.2 and 2.25, and H to O within 1.3.", "film's_making": "The film is modelled by 8 cubic, periodic and stoichiometric cells of 180 atoms, with no surface and no hydrogen of their own. A learned potential cooled each from a melt, at 10 K/ps from 1,900 to 700 K, at no pressure. r²SCAN relaxed the cells to zero pressure, though a cube keeps a shear stress of about 1 GPa, and aged them: it put a vacancy (neutral, and +2) or a proton at each O, or a hydride beside each metal atom, relaxed, undid that and relaxed again, and kept any form that was over 0.04 eV lower with no O–O or metal–metal bond. A wider search can still find lower ones. A sputtered or ALD film isn't made so, and its structure may differ.", "known_errors": "An initial-state shift can have the wrong sign beside a defect: in our first 450 or so defects, r²SCAN's hole added 0.4 to 1.0 eV at a hydroxyl, and took 0.3 to 1.0 eV from a metal with trapped electrons, 0.2 ± 0.1 from a hydride's metal and 0.1 ± 0.2 from an O beside a vacancy. Beside a charged defect that was alone, with no free carriers, the shifts would be roughly 0.2 eV higher for each positive charge and lower for each negative one, which can be 100% of them, and that isn't added. The few drawn atoms leave the zero of the shifts with a hole unsure by about 0.04 eV, or 8% of a shift of 0.5 eV. In five defects' cells, a cutoff of 600 eV or four k-points moved r²SCAN's shifts by at most 0.01 eV, or 2% of their mean size. Between gases, such shifts were within about 5% of those of PySCF with all electrons, though each metal had only two or three gases. No larger cell was tried, and no second code has repeated a film.", "lab_check": "Against hydroxyls' measured O 1s shifts in eight crystalline hydroxides and oxyhydroxides, r²SCAN's were 14% (0.16 eV) off on average, mostly too small, which passes our bar of 25%. LAK's and HSE06's were 12% off. In amorphous InGaZnO₄, ZnGa₂O₄ and ZnAl₂O₄, seven separations of O 1s from a metal's line, less the same in that metal's own oxide, were 92% (0.23 eV) off in r²SCAN, which misses that bar, though the sources themselves scatter by 0.1 to 0.3 eV. The shifts of metal–metal bonds in GaSe and InSe had the right sign and were 33% too small, but are too few for a test. No shift at a vacancy or a hydride was checked.", "summary_of": "XPS shifts", "density_g/cm³": 5.26, "cells": 8, "the Ga 2p shift of an atom drawn at random, with the hole, in eV": {"values": 16, "mean": {"r²SCAN": 0.02, "LAK": 0.02, "HSE06": 0.02}, "standard_deviation": {"r²SCAN": 0.2, "LAK": 0.19, "HSE06": 0.2}, "least": {"r²SCAN": -0.3, "LAK": -0.3, "HSE06": -0.3}, "most": {"r²SCAN": 0.38, "LAK": 0.39, "HSE06": 0.39}, "mean_by_the_atom's_neighbours,_or_for_a_hydroxyl's_H_by_its_O's": {"4 O (8 values)": {"r²SCAN": 0.16, "LAK": 0.16, "HSE06": 0.16}, "5 O (7 values)": {"r²SCAN": -0.11, "LAK": -0.11, "HSE06": -0.11}}}, "the O 1s shift of an atom drawn at random, with the hole, in eV": {"values": 64, "mean": {"r²SCAN": -0.05, "LAK": -0.04, "HSE06": -0.05}, "standard_deviation": {"r²SCAN": 0.48, "LAK": 0.49, "HSE06": 0.5}, "least": {"r²SCAN": -1.1, "LAK": -1.1, "HSE06": -1.11}, "most": {"r²SCAN": 0.93, "LAK": 0.95, "HSE06": 0.96}, "mean_by_the_atom's_neighbours,_or_for_a_hydroxyl's_H_by_its_O's": {"Ga2 (3 values)": {"r²SCAN": -0.75, "LAK": -0.74, "HSE06": -0.77}, "Ga3 (56 values)": {"r²SCAN": -0.01, "LAK": -0.01, "HSE06": -0.01}, "Ga4 (5 values)": {"r²SCAN": -0.05, "LAK": -0.05, "HSE06": -0.05}}}, "the binding energy of O 1s less Ga 2p's, less the same in crystalline β-Ga₂O₃, in eV": {"values": 8, "mean": {"r²SCAN": -0.09, "LAK": -0.08, "HSE06": -0.09}, "standard_deviation": {"r²SCAN": 0.03, "LAK": 0.03, "HSE06": 0.03}, "least": {"r²SCAN": -0.12, "LAK": -0.14, "HSE06": -0.12}, "most": {"r²SCAN": -0.05, "LAK": -0.04, "HSE06": -0.03}}}